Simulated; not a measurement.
{"formula": "RbIn5S8", "space_group": "C2/m", "property": "infrared spectrum", "method": {"name": "r²SCAN, from the harmonic vibrations at Γ and the Born charges", "program": "dft", "known_error": "In our tests of r²SCAN on 200 measured infrared and Raman lines of 41 crystals, half of the frequencies were within 1.6% and nine in ten within 7%, soft ones worst, but no intensity was compared with a measurement."}, "notes": ["By symmetry, the optical modes are 12Ag + 6Bg, seen in Raman spectra alone; and 7Au + 14Bu, seen in infrared spectra alone.", "Only a few kinds of bond are examined in naming a mode's motion, so it may also stretch others.", "The lines are at their harmonic, transverse frequencies. Stability away from Γ wasn't calculated. Intensities are areas, averaged over directions and for a mole of the formula as it's written. A relative one has the largest as 100, and is null where symmetry forbids the line. Brackets give the direction of the field that is absorbed. Only the main shares of the kinetic energy are given.", "The remaining notes are on the crystal's structure and ground state.", "The gap in r²SCAN is typically 20 to 30% too narrow, by our tests."], "caution": "Some of these results are doubtful; see the notes after them.", "values": {"infrared_active_lines": 21, "strongest_line_cm-1": 219, "its_intensity_km_per_mol": 1096, "total_intensity_km_per_mol": 5710, "highest_polar_longitudinal_frequency_cm-1": 359, "lines": [{"frequency_cm-1": 23, "symmetry": "Bu (⊥ b)", "relative_intensity": 4, "raman_active": false, "kinetic_energy": "Rb 88%"}, {"frequency_cm-1": 28, "symmetry": "Au (∥ b)", "relative_intensity": 4, "raman_active": false, "kinetic_energy": "In 74%, S 22%"}, {"frequency_cm-1": 42, "symmetry": "Ag", "relative_intensity": null, "raman_active": true, "kinetic_energy": "In 78%, S 22%"}, {"frequency_cm-1": 43, "symmetry": "Bg", "relative_intensity": null, "raman_active": true, "kinetic_energy": "In 87%"}, {"frequency_cm-1": 50, "symmetry": "Bu (⊥ b)", "relative_intensity": 0, "raman_active": false, "kinetic_energy": "In 73%, S 17%"}, {"frequency_cm-1": 56, "symmetry": "Au (∥ b)", "relative_intensity": 0, "raman_active": false, "kinetic_energy": "Rb 85%"}, {"frequency_cm-1": 72, "symmetry": "Bu (⊥ b)", "relative_intensity": 1, "raman_active": false, "kinetic_energy": "In 45%, Rb 38%, S 17%"}, {"frequency_cm-1": 73, "symmetry": "Ag", "relative_intensity": null, "raman_active": true, "kinetic_energy": "In 87%"}, {"frequency_cm-1": 77, "symmetry": "Bg", "relative_intensity": null, "raman_active": true, "kinetic_energy": "In 86%"}, {"frequency_cm-1": 78, "symmetry": "Au (∥ b)", "relative_intensity": 7, "raman_active": false, "kinetic_energy": "In 81%, S 18%"}, {"frequency_cm-1": 88, "symmetry": "Bu (⊥ b)", "relative_intensity": 4, "raman_active": false, "kinetic_energy": "In 57%, Rb 30%"}, {"frequency_cm-1": 101, "symmetry": "Bu (⊥ b)", "relative_intensity": 4, "raman_active": false, "kinetic_energy": "In 48%, S 38%"}, {"frequency_cm-1": 118, "symmetry": "Au (∥ b)", "relative_intensity": 50, "raman_active": false, "kinetic_energy": "S 85%", "motion": "stretches In–S"}, {"frequency_cm-1": 130, "symmetry": "Ag", "relative_intensity": null, "raman_active": true, "kinetic_energy": "In 67%, S 33%"}, {"frequency_cm-1": 136, "symmetry": "Bu (⊥ b)", "relative_intensity": 55, "raman_active": false, "kinetic_energy": "S 54%, In 45%"}, {"frequency_cm-1": 138, "symmetry": "Ag", "relative_intensity": null, "raman_active": true, "kinetic_energy": "In 72%, S 28%"}, {"frequency_cm-1": 157, "symmetry": "Bu (⊥ b)", "relative_intensity": 12, "raman_active": false, "kinetic_energy": "In 83%, S 17%"}, {"frequency_cm-1": 179, "symmetry": "Bg", "relative_intensity": null, "raman_active": true, "kinetic_energy": "S 98%", "motion": "stretches In–S"}, {"frequency_cm-1": 190, "symmetry": "Ag", "relative_intensity": null, "raman_active": true, "kinetic_energy": "S 69%, In 31%"}, {"frequency_cm-1": 193, "symmetry": "Au (∥ b)", "relative_intensity": 85, "raman_active": false, "kinetic_energy": "S 75%, In 25%", "motion": "stretches In–S"}, {"frequency_cm-1": 199, "symmetry": "Ag", "relative_intensity": null, "raman_active": true, "kinetic_energy": "S 94%"}, {"frequency_cm-1": 201, "symmetry": "Bg", "relative_intensity": null, "raman_active": true, "kinetic_energy": "S 97%", "motion": "stretches In–S"}, {"frequency_cm-1": 219, "symmetry": "Bu (⊥ b)", "relative_intensity": 100, "raman_active": false, "kinetic_energy": "S 82%, In 18%", "motion": "stretches In–S"}, {"frequency_cm-1": 222, "symmetry": "Bu (⊥ b)", "relative_intensity": 91, "raman_active": false, "kinetic_energy": "S 74%, In 26%", "motion": "stretches In–S"}, {"frequency_cm-1": 225, "symmetry": "Au (∥ b)", "relative_intensity": 43, "raman_active": false, "kinetic_energy": "S 80%, In 20%", "motion": "stretches In–S"}, {"frequency_cm-1": 228, "symmetry": "Bg", "relative_intensity": null, "raman_active": true, "kinetic_energy": "S 88%", "motion": "stretches In–S"}, {"frequency_cm-1": 234, "symmetry": "Ag", "relative_intensity": null, "raman_active": true, "kinetic_energy": "S 84%, In 16%", "motion": "stretches In–S"}, {"frequency_cm-1": 253, "symmetry": "Bu (⊥ b)", "relative_intensity": 7, "raman_active": false, "kinetic_energy": "S 91%", "motion": "stretches In–S"}, {"frequency_cm-1": 256, "symmetry": "Ag", "relative_intensity": null, "raman_active": true, "kinetic_energy": "S 87%", "motion": "stretches In–S"}, {"frequency_cm-1": 259, "symmetry": "Bg", "relative_intensity": null, "raman_active": true, "kinetic_energy": "S 89%", "motion": "stretches In–S"}, {"frequency_cm-1": 264, "symmetry": "Au (∥ b)", "relative_intensity": 16, "raman_active": false, "kinetic_energy": "S 90%", "motion": "stretches In–S"}, {"frequency_cm-1": 274, "symmetry": "Bu (⊥ b)", "relative_intensity": 4, "raman_active": false, "kinetic_energy": "S 80%, In 19%", "motion": "stretches In–S"}, {"frequency_cm-1": 288, "symmetry": "Ag", "relative_intensity": null, "raman_active": true, "kinetic_energy": "S 95%", "motion": "stretches In–S"}, {"frequency_cm-1": 289, "symmetry": "Bu (⊥ b)", "relative_intensity": 13, "raman_active": false, "kinetic_energy": "S 75%, In 25%", "motion": "stretches In–S"}, {"frequency_cm-1": 291, "symmetry": "Bu (⊥ b)", "relative_intensity": 1, "raman_active": false, "kinetic_energy": "S 95%", "motion": "stretches In–S"}, {"frequency_cm-1": 294, "symmetry": "Ag", "relative_intensity": null, "raman_active": true, "kinetic_energy": "S 92%", "motion": "stretches In–S"}, {"frequency_cm-1": 312, "symmetry": "Ag", "relative_intensity": null, "raman_active": true, "kinetic_energy": "S 95%", "motion": "stretches In–S"}, {"frequency_cm-1": 346, "symmetry": "Bu (⊥ b)", "relative_intensity": 19, "raman_active": false, "kinetic_energy": "S 84%, In 16%", "motion": "stretches In–S"}, {"frequency_cm-1": 351, "symmetry": "Ag", "relative_intensity": null, "raman_active": true, "kinetic_energy": "S 89%", "motion": "stretches In–S"}]}, "structure": {"cell": {"a": 19.122, "b": 3.883, "c": 9.346, "beta": 103.11}, "sites": [["Rb", "2a", 0, 0, 0], ["In", "2d", 0, 0.5, 0.5], ["In", "4i", 0.1484, 0, 0.4224], ["In", "4i", 0.2111, 0, 0.8389], ["S", "4i", 0.0837, 0, 0.6313], ["S", "4i", 0.2634, 0, 0.3469], ["S", "4i", 0.3345, 0, 0.0209], ["S", "4i", 0.4264, 0, 0.705]], "relaxed_in": "r²SCAN", "starting_structure": "a calculated one from the Materials Project"}, "ground_state": {"method": "r²SCAN", "program": "dft", "energy_above_hull_meV_per_atom": 0, "magnetic_order": "none"}, "notes_on_the_results": {"notes": ["The second strongest line, at 222 cm⁻¹, is 91% as strong as the strongest, so a small error could make them change places.", "The Born charges, as means over directions and each element's atoms, are 1.47 for Rb, 3.39 for In and −2.30 for S. A line's dipole needn't follow from the mean Born charges, since their principal values run from 1.13 to 1.71 for Rb, from 2.05 to 4.59 for In and from −3.24 to −1.53 for S."]}, "run_times": {"this_property": ["r²SCAN DFPT Γ-point phonons, permittivity and Born charges with their ground state (14 atoms, 60 k-points, further k-points of its own for the field's response): 54 s on 16 vCPUs (AMD EPYC).", "r²SCAN DFPT Γ-point phonons with their ground state (14 atoms, 192 k-points): 65 s on 16 vCPUs (AMD EPYC).", "Together these used 32 vCPU-minutes."]}}